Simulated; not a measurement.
{"formula": "CaGaSn", "space_group": "P3m1", "property": "electric field gradients and quadrupole couplings", "method": {"name": "r²SCAN", "program": "dft", "known_error": "In our tests on 74 crystals, 83 quadrupole couplings of various elements lay typically 10% from the measured ones, and within 25% four times in five, though small ones can be far off."}, "notes": ["The gradients are for atoms at rest. Vzz is the tensor's principal value of largest size. A coupling is the size of eQVzz/h, for the isotope's tabulated quadrupole moment Q (Stone, IAEA, INDC(NDS)-0833, 2021).", "Spin–orbit coupling is left out, which can move the gradients at and beside Sn. In our tests it moved some heavy elements' by next to nothing, and Bi's in Bi₂Se₃ by over half."], "caution": "Some of these results are doubtful; see the notes after them.", "values": {"sites": {"Ca": {"Vzz_1e21_V_per_m2": 0.89, "asymmetry": 0.0, "isotope": "43Ca", "quadrupole_coupling_size_MHz": 0.876, "highest_NQR_line_MHz": 0.188}, "Ga": {"Vzz_1e21_V_per_m2": 3.8, "asymmetry": 0.0, "Vzz_axis": "along c", "isotope": "69Ga", "quadrupole_coupling_size_MHz": 15.7, "highest_NQR_line_MHz": 7.86}, "Sn": {"Vzz_1e21_V_per_m2": 0.82, "asymmetry": 0.0}}}, "structure": {"cell": {"a": 4.433, "c": 4.596}, "sites": [["Ca", "1a", 0, 0, 0], ["Ga", "1b", "1/3", "2/3", 0.3873], ["Sn", "1c", "2/3", "1/3", 0.5527]], "relaxed_in": "r²SCAN", "starting_structure": "a calculated one from the Alexandria database"}, "ground_state": {"method": "r²SCAN", "program": "dft", "energy_above_hull_meV_per_atom": 66, "magnetic_order": "none"}, "notes_on_the_results": {"notes": ["By Löwdin's projections, Ga's p orbital along the axis of Vzz holds 0.82 electrons, and the two across it 0.78 each on average. These counts move charge from anions to cations, so they compare only between sites with like neighbours, and to about 0.03 electron. In our tests an imbalance of under 0.2 electron followed the gradient poorly.", "At Ca and Sn, a coarser mesh of k-points may change the gradient by up to a quarter, or by 0.04 × 10²¹ V/m² where it is small.", "The remaining notes are on the crystal's structure and ground state.", "The crystal lies 66 meV per atom above another structure of this formula, one from the Materials Project in space group P6_3/mmc."]}, "run_times": {"this_property": ["r²SCAN single point with electric field gradients (3 atoms, 14,112 k-points): 36 s on 16 vCPUs (Intel Xeon).", "r²SCAN single point with electric field gradients (3 atoms, 6,174 k-points): 27 s on 4 vCPUs (AMD EPYC).", "r²SCAN single point (3 atoms, 15×15×15 k-mesh): 33 s on 4 vCPUs (Intel Xeon).", "Together these used 14 vCPU-minutes."]}}